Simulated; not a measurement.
{"formula": "Ag3PdF7", "space_group": "Cm", "property": "elastic stiffness", "method": {"name": "r²SCAN, from the stresses under strains of about 1% with the atoms relaxed, at 0 K", "program": "dft", "known_error": "In our tests of r²SCAN on semiconductors and insulators without moments, the bulk modulus was typically 6% from the measured one (167 crystals), and the shear modulus 4%, mostly too high (57)."}, "notes": ["The constants are the independent ones, in Voigt's notation, with x along a and y in the plane of a and b.", "The first three moduli are a polycrystal's, as Hill's means of Reuss's and Voigt's bounds, and they give the sound speeds and the Debye temperature. The hydrostatic bulk modulus is a single crystal's, in the limit of zero pressure. The minimum conductivity is Cahill's estimate of what vibrations alone would carry in the same solid fully disordered, at high temperature, and isn't the crystal's.", "An elastically stable crystal can still have unstable vibrations.", "The remaining notes are on the crystal's structure and ground state.", "r²SCAN puts Cu's and Ag's filled d levels too high, so such a compound's gap is typically 1 to 2 eV too narrow, and can close."], "caution": "Some of these results are doubtful; see the notes after them.", "structure": {"cell": {"a": 7.78, "b": 7.771, "c": 5.798, "beta": 118.3}, "sites": [["Ag", "2a", 0, 0, 0], ["Ag", "4b", 0.0012, 0.2366, 0.406], ["Pd", "2a", 0.4944, 0, -0.0852], ["F", "2a", 0.3564, 0, 0.1218], ["F", "2a", 0.6437, 0, 0.7268], ["F", "2a", 0.98, 0, 0.602], ["F", "4b", 0.1586, 0.3161, 0.1444], ["F", "4b", 0.3318, 0.1788, 0.6825]], "relaxed_in": "r²SCAN", "starting_structure": "a calculated one from the Alexandria database"}, "values": {"bulk_modulus_GPa": 51.4, "shear_modulus_GPa": 12.4, "young_modulus_GPa": 34.5, "poisson_ratio": 0.39, "elastically_stable": true, "elastic_constants_GPa": {"C11": 71.4, "C12": 43.0, "C13": 45.3, "C22": 65.5, "C23": 44.6, "C33": 66.6, "C44": 13.1, "C55": 19.2, "C66": 16.0, "C15": 15.3, "C25": -4.6, "C35": 4.3, "C46": -5.3}, "density_g_per_cm3": 6.06, "hydrostatic_bulk_modulus_GPa": 50.6, "bulk_modulus_bounds_GPa": [50.6, 52.1], "shear_modulus_bounds_GPa": [10.5, 14.4], "universal_anisotropy_index": 1.9, "bulk_over_shear_modulus": 4.13, "young_moduli_along_x_y_z_GPa": [23.1, 23.2, 30.2], "linear_compressibilities_along_x_y_z_per_TPa": [8.6, 4.71, 6.48], "longitudinal_sound_speed_km_per_s": 3.35, "transverse_sound_speed_km_per_s": 1.43, "mean_sound_speed_km_per_s": 1.62, "debye_temperature_K": 200, "minimum_lattice_thermal_conductivity_W_per_m_K": 0.59}, "ground_state": {"method": "r²SCAN", "program": "dft", "energy_above_hull_meV_per_atom": 29, "magnetic_order": "none"}, "notes_on_the_results": {"notes": ["The crystal is so anisotropic that its polycrystal's shear modulus, and what follows from that, is only a rough guide.", "The remaining notes are on the crystal's structure and ground state.", "The crystal's relaxation moved far from the starting structure."]}, "run_times": {"this_property": ["r²SCAN relaxation in a fixed cell for the elastic constants, 9 runs (11 atoms, 336 k-points): from 15 s (2 steps) to 55 s (6 steps) on 16 vCPUs (AMD EPYC), summing to 5.2 min.", "r²SCAN single point for the elastic constants (11 atoms, 336 k-points): 35 s on 4 vCPUs (AMD EPYC).", "Together these used 85 vCPU-minutes."]}}